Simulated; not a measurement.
{"formula": "MgMn2S4", "space_group": "I4_1/amd", "property": "effective masses", "method": {"name": "r²SCAN without spin–orbit coupling or phonons, as the bare bands' conductivity masses, averaged over each edge's carriers at 300 K", "program": "The DFT code and BoltzTraP2 26.3.1", "known_error": "We have no test on magnets, whose masses depend strongly on the functional."}, "notes": ["A carrier's mass is the harmonic mean over directions.", "The distance to the next band is the least at one k-point, among the states within 0.1 eV of the edge.", "The masses are averaged over magnetic domains.", "The moments are held in their order, which a real crystal may have lost at 300 K. Another order, even of nearly the same energy, can halve or double a heavy mass.", "Coordinates of k are in the reciprocal axes of the conventional cell.", "The remaining notes are on the crystal's structure and ground state.", "r²SCAN can choose the wrong magnetic order, or give one to a crystal that really has none."], "caution": "Some of these results are doubtful; see the notes after them.", "values": {"electron_mass_mₑ": 0.61, "electron_masses_by_direction_mₑ": {"in the ab plane": 0.53, "along c": 0.87}, "electron_density_of_states_mass_mₑ": 0.92, "effective_density_of_conduction_states_at_300_K_per_cm3": 2.2e+19, "conduction_bottom_at": "near k = (0.5, 0.5, 0.44)", "distance_to_the_next_conduction_band_of_its_spin_eV": 0.12, "hole_mass_mₑ": 0.97, "hole_masses_by_direction_mₑ": {"in the ab plane": 2.2, "along c": 0.46}, "hole_density_of_states_mass_mₑ": 2.1, "effective_density_of_valence_states_at_300_K_per_cm3": 7.6e+19, "valence_top_at": "near k = (0.32, 0.32, 0.43)", "distance_to_the_next_valence_band_of_its_spin_eV": 0.32}, "structure": {"origin_choice": 2, "cell": {"a": 6.927, "c": 11.432}, "sites": [["Mg", "4a", 0, 0.75, 0.125], ["Mn", "8d", 0, 0, 0.5], ["S", "16h", 0, 0.0196, 0.2624]], "relaxed_in": "r²SCAN", "starting_structure": "a calculated one from the Materials Project"}, "ground_state": {"method": "r²SCAN", "program": "dft", "energy_above_hull_meV_per_atom": 47, "magnetic_order": "antiferromagnetic"}, "notes_on_the_results": {"notes": ["The valence band comes within 0.02 eV of its top at a point near k = (0.34, 0.29, 0.42) too.", "The gap of these bands, 0.23 eV, is well under HSE06's, 0.93, but HSE06 can overstate the gaps of such compounds, so either may be the nearer.", "The real crystal may be a metal, without these band edges.", "The remaining notes are on the crystal's structure and ground state.", "In rougher runs, whose k-points may differ, another magnetic order lies only 3.9 meV per Mn above the one that is given, and has a gap in r²SCAN that is about 0.6 eV wider.", "In its magnetic order, a distortion strains the crystal by up to 0.8% and shifts atoms by up to 0.01 Å, which is averaged out in the structure that is given.", "Calculated moments can open a gap as narrow as this crystal's in one that is really a metal, as r²SCAN's do in TaSe₂, though a real gap may also be wider."]}, "run_times": {"this_property": ["r²SCAN single point with band energies, 7 runs (14 atoms, 128 k-points, spin-polarised): from 11 s (bands at 2 k-points) to 87 s (bands at 320 k-points) on 16 vCPUs (Intel Xeon), summing to 4.3 min.", "BoltzTraP2, band interpolation and Boltzmann transport (14 atoms, 8 bands, 703 irreducible k-points): 33 s on 4 vCPUs (AMD EPYC).", "Together these used 70 vCPU-minutes."]}}